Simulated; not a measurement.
{"formula": "ZnGa2VO6", "space_group": "C2/c", "property": "electric field gradients and quadrupole couplings", "method": {"name": "r²SCAN+U (U = 1 eV on V)", "program": "dft", "known_error": "In our tests on 74 crystals, none a known magnet or with a U, 83 quadrupole couplings lay typically 10% from the measured ones, but small ones can be far off, and in four salts with nearly degenerate d orbitals Fe's Mössbauer splittings were mostly 1.6 to 3 times too large."}, "notes": ["The gradients are for atoms at rest. Vzz is the tensor's principal value of largest size. A coupling is the size of eQVzz/h, for the isotope's tabulated quadrupole moment Q (Stone, IAEA, INDC(NDS)-0833, 2021). A site's number counts its element's sites in the structure's order.", "The gradients are those of the magnetic state, whose order, uneven filling of the orbitals or slight distortion can give a site a gradient or an asymmetry that the structure's symmetry forbids. Where it makes a site's atoms differ, the largest is given. An NQR line leaves out the hyperfine field of that order, which would split it.", "The remaining notes are on the crystal's structure and ground state.", "r²SCAN+U can choose the wrong magnetic order, or give one to a crystal that really has none.", "A U can give moments to a compound with one d electron that really has none, as it does the metal SrVO₃, and VO₂, whose ions really pair."], "caution": "Some of these results are doubtful; see the notes after them.", "values": {"sites": {"Zn": {"Vzz_1e21_V_per_m2": 9.26, "asymmetry": 0.29, "isotope": "67Zn", "quadrupole_coupling_size_MHz": 27.3, "highest_NQR_line_MHz": 8.06}, "Ga": {"Vzz_1e21_V_per_m2": 4.67, "asymmetry": 0.68, "Vzz_axis": "at 81° to its shortest bond (to O)", "isotope": "69Ga", "quadrupole_coupling_size_MHz": 19.3, "highest_NQR_line_MHz": 10.4}, "V": {"Vzz_1e21_V_per_m2": 2.28, "asymmetry": 0.97, "isotope": "51V", "quadrupole_coupling_size_MHz": 2.87, "highest_NQR_line_MHz": 0.553}, "O1": {"Vzz_1e21_V_per_m2": 3.27, "asymmetry": 0.56, "isotope": "17O", "quadrupole_coupling_size_MHz": 2.03, "highest_NQR_line_MHz": 0.577}, "O2": {"Vzz_1e21_V_per_m2": -8.91, "asymmetry": 0.38, "isotope": "17O", "quadrupole_coupling_size_MHz": 5.52, "highest_NQR_line_MHz": 1.61}, "O3": {"Vzz_1e21_V_per_m2": 5.41, "asymmetry": 0.31, "isotope": "17O", "quadrupole_coupling_size_MHz": 3.35, "highest_NQR_line_MHz": 0.986}}}, "structure": {"cell": {"a": 10.35, "b": 8.147, "c": 5.802, "beta": 111.09}, "sites": [["Zn", "4e", 0, 0.2039, 0.25], ["Ga", "8f", 0.2201, 0.089, 0.7616], ["V", "4e", 0, 0.5957, 0.25], ["O", "8f", 0.0889, 0.3925, 0.1352], ["O", "8f", 0.1434, 0.0452, 0.4294], ["O", "8f", 0.1455, 0.2975, 0.7471]], "relaxed_in": "r²SCAN+U (U = 1 eV on V)", "starting_structure": "a calculated one from the Alexandria database"}, "ground_state": {"method": "r²SCAN+U", "program": "dft", "energy_above_hull_meV_per_atom": 88, "magnetic_order": "ferromagnetic"}, "notes_on_the_results": {"notes": ["By Löwdin's projections, Ga's p orbital along the axis of Vzz holds 0.42 electrons, and the two across it 0.43 each on average. These counts move charge from anions to cations, so they compare only between sites with like neighbours, and to about 0.03 electron. In our tests an imbalance of under 0.2 electron followed the gradient poorly.", "Where the asymmetry is near 1, Vzz's sign and axis say little.", "The remaining notes are on the crystal's structure and ground state.", "The electrons with a U may settle in several states, and this is the lowest that a search found in this cell."]}, "run_times": {"this_property": ["r²SCAN+U single point with electric field gradients (20 atoms, 240 k-points, spin-polarised): 36 s on 16 vCPUs (AMD EPYC).", "r²SCAN+U single point (20 atoms, 240 k-points, spin-polarised): 40 s on 16 vCPUs (AMD EPYC).", "Together these used 20 vCPU-minutes."]}}